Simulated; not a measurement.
{"formula": "Pd2Se3", "space_group": "Pmmn", "property": "effective masses", "method": {"name": "r²SCAN+rVV10 without spin–orbit coupling or phonons, as the bare bands' conductivity masses, averaged over each edge's carriers at 300 K", "program": "The DFT code and BoltzTraP2 26.3.1"}, "notes": ["The layers lie in the ab plane.", "A carrier's mass is the harmonic mean over directions.", "The distance to the next band is the least at one k-point, among the states within 0.1 eV of the edge.", "Coordinates of k are in the reciprocal axes of the conventional cell."], "caution": "Some of these results are doubtful; see the notes after them.", "values": {"electron_mass_mₑ": 0.75, "electron_masses_by_direction_mₑ": {"along c": 0.5, "along a": 0.78, "along b": 1.4}, "electron_mass_within_layers_mₑ": 1.0, "electron_density_of_states_mass_mₑ": 1.3, "effective_density_of_conduction_states_at_300_K_per_cm3": 3.7e+19, "conduction_bottom_at": "zone-boundary point k = (0.5, 0.5, 0.5)", "distance_to_the_next_conduction_band_eV": 0.0, "hole_mass_mₑ": 0.55, "hole_masses_by_direction_mₑ": {"along b": 0.2, "along c": 2.9, "along a": 5.4}, "hole_mass_within_layers_mₑ": 0.39, "hole_density_of_states_mass_mₑ": 1.4, "effective_density_of_valence_states_at_300_K_per_cm3": 4.4e+19, "valence_top_at": "Γ", "distance_to_the_next_valence_band_eV": 0.46}, "structure": {"origin_choice": 2, "cell": {"a": 5.894, "b": 5.995, "c": 6.701}, "sites": [["Pd", "4c", 0, 0, 0], ["Se", "2a", 0.25, 0.25, 0.2043], ["Se", "4e", 0.25, 0.0516, 0.7129]], "relaxed_in": "r²SCAN+rVV10", "starting_structure": "a calculated one from the Open Quantum Materials Database"}, "ground_state": {"method": "r²SCAN+rVV10", "program": "dft", "energy_above_hull_meV_per_atom": 35, "magnetic_order": "none"}, "notes_on_the_results": {"notes": ["Two bands meet at the conduction bottom, to within 5 meV.", "The gap of these bands, 0.14 eV, is well under HSE06's with spin–orbit coupling, 0.88, so a light band's mass is probably too light.", "The remaining notes are on the crystal's structure and ground state.", "In r²SCAN+rVV10, a gap as narrow as this crystal's is often half the real one, or less."], "on_the_method": {"known_error": "These bands' gap is far from HSE06's, which our tests don't cover, and a light band's mass can then be off by a factor of two or more."}}, "run_times": {"this_property": ["r²SCAN+rVV10 single point with band energies, 6 runs (10 atoms, 96 k-points): from 8 s (bands at 50 k-points) to 16 s (bands at 320 k-points) on 16 vCPUs (AMD EPYC), summing to 75 s.", "BoltzTraP2, band interpolation and Boltzmann transport (10 atoms, 4 bands, 758 irreducible k-points): 23 s on 4 vCPUs (Intel Xeon).", "Together these used 22 vCPU-minutes."]}}